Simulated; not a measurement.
{"formula": "MnNi2Ga3", "space_group": "P4/mmm", "property": "magnetic moments under pressure", "method": {"name": "r²SCAN, from cells of slightly less and more volume with the shape and atoms relaxed, at 0 K", "program": "dft", "known_error": "In our tests of r²SCAN on three strongly magnetic metals, the net moment's fall with pressure was within 12% of the measured one in two of them, but three times too small in YFe₂, and in 29 crystals whose d ln m/d ln V was 1 or more, another meta-GGA found no magnetic order in half, and typically differed by a factor of two in the rest."}, "notes": ["The remaining notes are on the crystal's structure and ground state.", "r²SCAN can give a metal moments that are too large, or that the real one lacks, and can choose the wrong order."], "values": {"log_moment_slope_with_log_volume": 1.09, "hydrostatic_bulk_modulus_GPa": 136}, "structure": {"cell": {"a": 2.816, "c": 9.552}, "sites": [["Mn", "1a", 0, 0, 0], ["Ni", "2g", 0, 0, 0.3454], ["Ga", "1d", 0.5, 0.5, 0.5], ["Ga", "2h", 0.5, 0.5, 0.1862]], "relaxed_in": "r²SCAN", "starting_structure": "a calculated one from the Alexandria database"}, "ground_state": {"method": "r²SCAN", "program": "dft", "energy_above_hull_meV_per_atom": 75, "magnetic_order": "ferromagnetic"}, "notes_on_the_results": {"notes": ["With 2% less and more volume (steps of 0.02 in ln V), and the shape and atoms relaxed, in the same magnetic order, the pressure changes by +2.86 and −2.59 GPa, which is a bulk modulus of 136 GPa. Each 1% of volume changes a by 0.32% and c by 0.37%.", "The integral of the spin density's size, which is 0.64 μB per atom, changes by −2.22% when squeezed and by +2.12% when stretched, so d ln m/d ln V is 1.09. The net moment changes by −0.067 and +0.066 μB per formula unit."]}, "run_times": {"this_property": ["r²SCAN relaxation in a fixed cell, 7 runs (6 atoms, 1,176 k-points, spin-polarised): from 9 s (2 steps) to 34 s (4 steps) on 16 vCPUs (Intel Xeon), summing to 2.2 min."]}}